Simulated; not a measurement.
{"formula": "Ag2AuZn4", "space_group": "Cmmm", "property": "Mössbauer parameters", "of": {"nucleus": "197Au"}, "method": {"name": "r²SCAN", "program": "dft", "known_error": "Those of linear gold(I) were 11 to 38% too small, and those of square-planar gold(III) up to 1.9 mm/s off, most of all where the measured one is near zero."}, "notes": ["Spin–orbit coupling is left out, which can move the gradients at and beside Au. In our tests it moved some heavy elements' by next to nothing, and Bi's in Bi₂Se₃ by over half."], "values": {"sites": {"Au": {"isomer_shift_mm_per_s": null, "quadrupole_splitting_mm_per_s": -0.73, "Vzz_1e21_V_per_m2": -6.84, "asymmetry": 0.06, "Vzz_axis": "along b"}}}, "structure": {"cell": {"a": 6.203, "b": 8.634, "c": 4.34}, "sites": [["Ag", "4i", 0, 0.2681, 0], ["Au", "2c", 0.5, 0, 0.5], ["Zn", "4f", 0.25, 0.25, 0.5], ["Zn", "4g", 0.2091, 0, 0]], "relaxed_in": "r²SCAN", "starting_structure": "a calculated one from the Alexandria database"}, "ground_state": {"method": "r²SCAN", "program": "dft", "energy_above_hull_meV_per_atom": 60, "magnetic_order": "none"}, "notes_on_the_results": {"notes": ["The parameters are for atoms at rest. Velocities are for the γ ray of 77.3 keV. The splitting has the sign of eQVzz, for the ground level's tabulated quadrupole moment Q of +547 mb (Stone, IAEA, INDC(NDS)-0833, 2021).", "At Au the isomer shift comes out as +2.41 mm/s.", "At Au, a coarser mesh of k-points changes the quadrupole splitting by 0.04 mm/s.", "By Löwdin's projections in the DFT code, Au's d orbitals hold 9.78 electrons, and dxy + dx²−y² − (dxz + dyz)/2 − dz² is +0.02, with z along the axis of Vzz. These counts move charge from anions to cations, so they compare only between sites with like neighbours, and to about 0.03 electron. A positive imbalance makes Vzz more positive, but uneven p orbitals, which aren't counted, often outweigh it.", "The isomer shift is against a source in Pt, from the density at the nucleus by a straight line that is fitted to the measured shifts of 12 sites. It misses those by nearly a fifth of their range, so the shift isn't given as a value."]}, "run_times": {"this_property": ["r²SCAN single point with electric field gradients (7 atoms, 3,380 k-points): 93 s on 4 vCPUs (Intel Xeon).", "r²SCAN single point with electric field gradients on a coarser k-mesh as a check (7 atoms, 1,600 k-points): 26 s on 4 vCPUs (Intel Xeon).", "r²SCAN single point (7 atoms, 720 k-points): 27 s on 4 vCPUs (AMD EPYC).", "Together these used 9.7 vCPU-minutes."]}}